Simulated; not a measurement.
{"material": "β-AlIn₀.₅Ga₀.₅O₃/β-Al₀.₂₅Ga₁.₇₅O₃ on β-Ga₂O₃(−201)", "family": "junctions of β-Ga₂O₃'s alloys", "design": {"substrate": "beta-Ga2O3", "face": "-201", "first": "beta-AlIn0.5Ga0.5O3", "second": "beta-Al0.25Ga1.75O3"}, "junction": "β-AlIn₀.₅Ga₀.₅O₃/β-Al₀.₂₅Ga₁.₇₅O₃ on β-Ga₂O₃(−201)", "structure": "β-gallia", "substrate": "β-Ga₂O₃", "face": "(−201)", "method": {"program": "dft", "version": "0.2.0 for most permittivities and relaxations of superlattices", "settings": "PAW at 520 eV. Each layer is relaxed in r²SCAN as a strained bulk crystal. Its band edges are those of a dielectric-dependent hybrid, which is PBE0 with its share of exact exchange set once to the inverse of the layer's electronic permittivity in r²SCAN. r²SCAN adds the shifts from a finer k-mesh and from spin–orbit coupling. The potentials at the atoms of an r²SCAN superlattice line up the two layers, whose middles are held while the interfaces relax, and the barriers are the mean of its two interfaces'."}, "check_against_measurements": {"summary": "The barrier for electrons was compared with 10 measured junctions of β-(Al,Ga)₂O₃ on β-Ga₂O₃ (Bhuiyan et al., 2020, 2021 and 2023; Wakabayashi et al., 2018), each a valence offset from photoemission plus measured gaps, with up to 52% Al, which was rounded to eighths. Its mean error was 0.07 eV in a value and 0.12 eV in a change between two junctions, but nine of the ten come from one laboratory and are uncertain by 0.15 to 0.2 eV, and four are on (100), which isn't offered here since its calculated value depends by up to 0.2 eV on where the alloy's cell is cut. The barrier for holes, on which the type of alignment rests, failed its check, and the face's effect, alloys with In or more Al, other substrates and the gaps are unchecked.", "properties": {"barrier for electrons": {"bar": "met", "least_change_taken_as_resolved": "0.2 eV"}}, "failed": {"barrier for holes": "an error in a change of 0.133 eV, against a bar of 0.06 and 0.125 for predicting no change"}}, "warnings": "An alloy is one small ordered cell, the interfaces are undoped, and the atoms don't vibrate. Whether a layer could be grown, or would relax its strain, separate or take another structure, is untested.", "definitions": "The barrier for electrons is the second layer's conduction edge less the first's, and that for holes is the first's valence edge less the second's. Of the four methods, the last is the result, and the only one that the check against measurements speaks of. The substrate only sets the lattice in the plane. Strain is positive under tension, against a lattice that in an alloy is interpolated linearly between calculated ones.", "barriers_from_the_first_layer_into_the_second_eV": {"r²SCAN": {"electrons": -0.154, "holes": 0.395}, "HSE06": {"electrons": -0.076, "holes": 0.383}, "dielectric-dependent hybrid": {"electrons": -0.132, "holes": 0.251}, "that hybrid with spin–orbit coupling": {"electrons": -0.132, "holes": 0.251}}, "calculated_alignment": "staggered (type II)", "layers": [{"material": "β-AlIn₀.₅Ga₀.₅O₃", "is_an_ordered_model_of_an_alloy": true, "strains_along_the_cell_vectors_in_the_plane_percent": [-1.62, -0.95], "principal_strains_in_the_plane_percent": [-1.62, -0.95], "strain_along_the_growth_percent": 1.44, "mean_bonds_A": {"In–O": 2.127, "Al–O": 1.968, "Al–O in tetrahedra": 1.788, "Ga–O in tetrahedra": 1.829}, "electronic_permittivity_r2scan": 3.44, "share_of_exact_exchange": 0.291, "orbitals_of_the_edges_r2scan": {"valence": {"O 2p": 0.97, "Al 3p": 0.018}, "conduction": {"O 2s": 0.264, "O 2p": 0.135, "In 5s": 0.232, "In 5p": 0.024, "Al 3s": 0.102, "Al 3p": 0.01, "Ga 4s": 0.229}}, "gap_eV": {"r²SCAN": 2.914, "HSE06": 3.988, "dielectric-dependent hybrid": 5.126, "that hybrid with spin–orbit coupling": 5.128}, "structure_before_relaxing_A": {"symbols": ["O", "O", "O", "O", "O", "O", "O", "O", "O", "O", "O", "O", "In", "Al", "In", "Al", "Al", "Ga", "Al", "Ga"], "cell": [[14.736743, 0.0, 0.0], [0.0, 3.039, 0.0], [3.468076, 0.0, 4.728892]], "positions": [[3.302029, 0.0, 1.02617], [10.670401, 1.5195, 1.02617], [13.068157, 0.0, 1.040356], [5.699786, 1.5195, 1.040356], [8.228465, 0.0, 1.253156], [15.596837, 1.5195, 1.253156], [9.976354, 0.0, 3.475736], [2.607983, 1.5195, 3.475736], [5.136662, 0.0, 3.688536], [12.505033, 1.5195, 3.688536], [14.90279, 0.0, 3.702723], [7.534418, 1.5195, 3.702723], [5.031301, 0.0, 0.028373], [12.399673, 1.5195, 0.028373], [13.173518, 0.0, 4.700519], [5.805146, 1.5195, 4.700519], [14.745646, 0.0, 1.820624], [7.377274, 1.5195, 1.820624], [3.459173, 0.0, 2.908269], [10.827545, 1.5195, 2.908269]]}, "structure_after_relaxing_A": {"symbols": ["O", "O", "O", "O", "O", "O", "O", "O", "O", "O", "O", "O", "In", "Al", "In", "Al", "Al", "Ga", "Al", "Ga"], "cell": [[14.736743, 0.0, 0.0], [0.0, 3.039, 0.0], [3.424913, 0.0, 4.759716]], "positions": [[3.081755, -0.0, 1.149091], [10.918214, 1.5195, 0.984015], [13.233516, 0.0, 0.891192], [5.628904, 1.5195, 1.2705], [8.149829, -0.0, 1.345905], [15.51059, 1.5195, 1.293833], [10.011827, 0.0, 3.413811], [2.651066, 1.5195, 3.465883], [4.928141, -0.0, 3.868524], [12.532752, 1.5195, 3.489216], [15.079901, 0.0, 3.610625], [7.243443, 1.5195, 3.775701], [4.948573, -0.0, 0.042468], [12.594672, 1.5195, -0.066787], [13.213083, 0.0, 4.717248], [5.566984, 1.5195, 4.826503], [14.769479, 0.0, 1.810564], [7.293885, 1.5195, 1.936476], [3.392178, -0.0, 2.949153], [10.867772, 1.5195, 2.823241]]}}, {"material": "β-Al₀.₂₅Ga₁.₇₅O₃", "is_an_ordered_model_of_an_alloy": true, "strains_along_the_cell_vectors_in_the_plane_percent": [0.47, 0.53], "principal_strains_in_the_plane_percent": [0.47, 0.53], "strain_along_the_growth_percent": -0.39, "mean_bonds_A": {"Al–O": 1.949, "Ga–O": 1.999, "Ga–O in tetrahedra": 1.846}, "electronic_permittivity_r2scan": 3.67, "share_of_exact_exchange": 0.272, "orbitals_of_the_edges_r2scan": {"valence": {"O 2p": 0.984, "Ga 3d": 0.011}, "conduction": {"O 2s": 0.313, "O 2p": 0.026, "Al 3s": 0.04, "Ga 4s": 0.609, "Ga 4p": 0.011}}, "gap_eV": {"r²SCAN": 3.155, "HSE06": 4.294, "dielectric-dependent hybrid": 5.246, "that hybrid with spin–orbit coupling": 5.247}, "structure_before_relaxing_A": {"symbols": ["O", "O", "O", "O", "O", "O", "O", "O", "O", "O", "O", "O", "Al", "Ga", "Ga", "Ga", "Ga", "Ga", "Ga", "Ga"], "cell": [[14.736743, 0.0, 0.0], [0.0, 3.039, 0.0], [3.402257, 0.0, 4.657351]], "positions": [[3.287746, 0.0, 1.010645], [10.656118, 1.5195, 1.010645], [13.053677, 0.0, 1.024617], [5.685306, 1.5195, 1.024617], [8.211023, 0.0, 1.234198], [15.579395, 1.5195, 1.234198], [9.927978, 0.0, 3.423153], [2.559606, 1.5195, 3.423153], [5.085323, 0.0, 3.632734], [12.453695, 1.5195, 3.632734], [14.851254, 0.0, 3.646706], [7.482883, 1.5195, 3.646706], [5.030906, 0.0, 0.027944], [12.399278, 1.5195, 0.027944], [13.108094, 0.0, 4.629407], [5.739723, 1.5195, 4.629407], [14.720306, 0.0, 1.79308], [7.351934, 1.5195, 1.79308], [3.418695, 0.0, 2.864271], [10.787067, 1.5195, 2.864271]]}, "structure_after_relaxing_A": {"symbols": ["O", "O", "O", "O", "O", "O", "O", "O", "O", "O", "O", "O", "Al", "Ga", "Ga", "Ga", "Ga", "Ga", "Ga", "Ga"], "cell": [[14.736743, 0.0, 0.0], [0.0, 3.039, 0.0], [3.432962, 0.0, 4.652883]], "positions": [[3.368711, 0.0, 0.991434], [10.654506, 1.5195, 1.024085], [13.08203, 0.0, 1.016661], [5.683119, 1.5195, 0.95898], [8.193188, -0.0, 1.232656], [15.615507, 1.5195, 1.220274], [9.892253, -0.0, 3.465422], [2.59702, 1.5195, 3.422], [5.134823, 0.0, 3.61963], [12.437249, 1.5195, 3.636368], [14.863628, -0.0, 3.646356], [7.541167, 1.5195, 3.656634], [5.032664, 0.0, 0.010195], [12.402279, 1.5195, 0.020639], [13.109894, -0.0, 4.644942], [5.801501, 1.5195, 4.635885], [14.74413, 0.0, 1.785835], [7.320147, 1.5195, 1.794078], [3.464988, 0.0, 2.856293], [10.758251, 1.5195, 2.89046]]}}], "superlattice": {"thicknesses_A": {"β-Al₀.₂₅Ga₁.₇₅O₃": 14.0, "β-AlIn₀.₅Ga₀.₅O₃": 14.3}, "atoms_held": [1, 4, 7, 10, 13, 16, 19, 22, 25, 28, 31, 34, 37, 40, 43, 46, 49, 52, 55, 58, 61, 64, 67, 70, 73, 76, 79, 82, 85, 88, 91, 94, 97, 100, 103, 106, 109, 112, 115, 118], "structure_before_relaxing_A": {"symbols": ["O", "O", "O", "O", "O", "O", "O", "O", "O", "O", "O", "O", "O", "O", "O", "O", "O", "O", "O", "O", "O", "O", "O", "O", "O", "O", "O", "O", "O", "O", "O", "O", "O", "O", "O", "O", "Al", "Al", "Al", "Ga", "Ga", "Ga", "Ga", "Ga", "Ga", "Ga", "Ga", "Ga", "Ga", "Ga", "Ga", "Ga", "Ga", "Ga", "Ga", "Ga", "Ga", "Ga", "Ga", "Ga", "O", "O", "O", "O", "O", "O", "O", "O", "O", "O", "O", "O", "O", "O", "O", "O", "O", "O", "O", "O", "O", "O", "O", "O", "O", "O", "O", "O", "O", "O", "O", "O", "O", "O", "O", "O", "In", "In", "In", "Al", "Al", "Al", "In", "In", "In", "Al", "Al", "Al", "Al", "Al", "Al", "Ga", "Ga", "Ga", "Al", "Al", "Al", "Ga", "Ga", "Ga"], "cell": [[14.736743, 0.0, 0.0], [0.0, 3.039, 0.0], [5.836882, 0.0, 28.237797]], "positions": [[3.368711, 0.0, 0.991434], [6.801673, 0.0, 5.644317], [10.234635, 0.0, 10.2972], [10.654506, 1.5195, 1.024085], [14.087468, 1.5195, 5.676968], [2.783687, 1.5195, 10.329851], [13.08203, 0.0, 1.016661], [1.778249, 0.0, 5.669544], [5.211211, 0.0, 10.322427], [5.683119, 1.5195, 0.95898], [9.116081, 1.5195, 5.611863], [12.549043, 1.5195, 10.264746], [8.193188, 0.0, 1.232656], [11.62615, 0.0, 5.885539], [15.059112, 0.0, 10.538422], [0.878764, 1.5195, 1.220274], [4.311726, 1.5195, 5.873157], [7.744688, 1.5195, 10.52604], [9.892253, 0.0, 3.465422], [13.325215, 0.0, 8.118305], [16.758177, 0.0, 12.771188], [2.59702, 1.5195, 3.422], [6.029982, 1.5195, 8.074883], [9.462944, 1.5195, 12.727766], [5.134823, 0.0, 3.61963], [8.567785, 0.0, 8.272513], [12.000747, 0.0, 12.925396], [12.437249, 1.5195, 3.636368], [15.870211, 1.5195, 8.289251], [4.56643, 1.5195, 12.942134], [14.863628, 0.0, 3.646356], [3.559847, 0.0, 8.299239], [6.992809, 0.0, 12.952122], [7.541167, 1.5195, 3.656634], [10.974129, 1.5195, 8.309517], [14.407091, 1.5195, 12.9624], [5.032664, 0.0, 0.010195], [8.465626, 0.0, 4.663078], [11.898588, 0.0, 9.315961], [12.402279, 1.5195, 0.020639], [1.098498, 1.5195, 4.673522], [4.53146, 1.5195, 9.326405], [13.109894, 0.0, 4.644942], [16.542856, 0.0, 9.297825], [5.239075, 0.0, 13.950708], [5.801501, 1.5195, 4.635885], [9.234463, 1.5195, 9.288768], [12.667425, 1.5195, 13.941651], [14.74413, 0.0, 1.785835], [3.440349, 0.0, 6.438718], [6.873311, 0.0, 11.091601], [7.320147, 1.5195, 1.794078], [10.753109, 1.5195, 6.446961], [14.186071, 1.5195, 11.099844], [3.464988, 0.0, 2.856293], [6.89795, 0.0, 7.509176], [10.330912, 0.0, 12.162059], [10.758251, 1.5195, 2.89046], [14.191213, 1.5195, 7.543343], [2.887432, 1.5195, 12.196226], [13.380641, 0.0, 15.10774], [16.805554, 0.0, 19.867456], [5.493724, 0.0, 24.627172], [6.480357, 1.5195, 14.942664], [9.90527, 1.5195, 19.70238], [13.330183, 1.5195, 24.462096], [8.795659, 0.0, 14.849841], [12.220572, 0.0, 19.609557], [15.645485, 0.0, 24.369273], [15.92779, 1.5195, 15.229149], [4.61596, 1.5195, 19.988865], [8.040873, 1.5195, 24.748581], [3.711972, 0.0, 15.304554], [7.136885, 0.0, 20.06427], [10.561798, 0.0, 24.823986], [11.072733, 1.5195, 15.252482], [14.497646, 1.5195, 20.012198], [17.922559, 1.5195, 24.771914], [5.57397, 0.0, 17.37246], [8.998883, 0.0, 22.132176], [12.423796, 0.0, 26.891892], [12.949952, 1.5195, 17.424532], [16.374865, 1.5195, 22.184248], [19.799778, 1.5195, 26.943964], [15.227027, 0.0, 17.827173], [18.65194, 0.0, 22.586889], [7.34011, 0.0, 27.346605], [8.094895, 1.5195, 17.447865], [11.519808, 1.5195, 22.207581], [14.944721, 1.5195, 26.967297], [10.642044, 0.0, 17.569274], [14.066957, 0.0, 22.32899], [17.49187, 0.0, 27.088706], [17.542329, 1.5195, 17.73435], [6.230499, 1.5195, 22.494066], [9.655412, 1.5195, 27.253782], [15.247459, 0.0, 14.001117], [3.935629, 0.0, 18.760833], [7.360542, 0.0, 23.520549], [8.156815, 1.5195, 13.891862], [11.581728, 1.5195, 18.651578], [15.006641, 1.5195, 23.411294], [8.775226, 0.0, 18.675897], [12.200139, 0.0, 23.435613], [15.625052, 0.0, 28.195329], [15.86587, 1.5195, 18.785152], [19.290783, 1.5195, 23.544868], [2.142071, 1.5195, 0.066787], [10.331622, 0.0, 15.769213], [13.756535, 0.0, 20.528929], [17.181448, 0.0, 25.288645], [17.592771, 1.5195, 15.895125], [6.280941, 1.5195, 20.654841], [9.705854, 1.5195, 25.414557], [13.691064, 0.0, 16.907802], [17.115977, 0.0, 21.667518], [5.804147, 0.0, 26.427234], [6.429915, 1.5195, 16.78189], [9.854828, 1.5195, 21.541606], [13.279741, 1.5195, 26.301322]]}, "structure_after_relaxing_A": {"symbols": ["O", "O", "O", "O", "O", "O", "O", "O", "O", "O", "O", "O", "O", "O", "O", "O", "O", "O", "O", "O", "O", "O", "O", "O", "O", "O", "O", "O", "O", "O", "O", "O", "O", "O", "O", "O", "Al", "Al", "Al", "Ga", "Ga", "Ga", "Ga", "Ga", "Ga", "Ga", "Ga", "Ga", "Ga", "Ga", "Ga", "Ga", "Ga", "Ga", "Ga", "Ga", "Ga", "Ga", "Ga", "Ga", "O", "O", "O", "O", "O", "O", "O", "O", "O", "O", "O", "O", "O", "O", "O", "O", "O", "O", "O", "O", "O", "O", "O", "O", "O", "O", "O", "O", "O", "O", "O", "O", "O", "O", "O", "O", "In", "In", "In", "Al", "Al", "Al", "In", "In", "In", "Al", "Al", "Al", "Al", "Al", "Al", "Ga", "Ga", "Ga", "Al", "Al", "Al", "Ga", "Ga", "Ga"], "cell": [[14.736743, 0.0, 0.0], [0.0, 3.039, 0.0], [5.836882, 0.0, 28.237797]], "positions": [[3.273126, 0.0, 0.950349], [6.801673, 0.0, 5.644317], [10.226858, 0.0, 10.307577], [10.799842, 1.5195, 1.042244], [14.087468, 1.5195, 5.676968], [2.805414, 1.5195, 10.288648], [13.165178, 0.0, 0.916133], [1.778249, 0.0, 5.669544], [5.209699, 0.0, 10.349726], [5.586504, 1.5195, 0.936001], [9.116081, 1.5195, 5.611863], [12.53132, 1.5195, 10.249291], [8.02636, 0.0, 1.269251], [11.62615, 0.0, 5.885539], [15.073039, 0.0, 10.573956], [0.938028, 1.5195, 1.214788], [4.311726, 1.5195, 5.873157], [7.729535, 1.5195, 10.508666], [9.885983, 0.0, 3.438735], [13.325215, 0.0, 8.118305], [16.988649, 0.0, 12.706867], [2.610867, 1.5195, 3.434001], [6.029982, 1.5195, 8.074883], [9.399344, 1.5195, 12.728077], [5.132711, 0.0, 3.588677], [8.567785, 0.0, 8.272513], [11.888458, 0.0, 13.03868], [12.452681, 1.5195, 3.646834], [15.870211, 1.5195, 8.289251], [4.707214, 1.5195, 12.951998], [14.869432, 0.0, 3.632166], [3.559847, 0.0, 8.299239], [7.101425, 0.0, 12.980569], [7.527177, 1.5195, 3.679979], [10.974129, 1.5195, 8.309517], [14.208176, 1.5195, 12.932612], [4.937973, 0.0, 0.000298], [8.465626, 0.0, 4.663078], [11.881163, 0.0, 9.309473], [12.518586, 1.5195, -0.106561], [1.098498, 1.5195, 4.673522], [4.546609, 1.5195, 9.31251], [13.125041, 0.0, 4.644592], [16.542856, 0.0, 9.297825], [5.359134, 0.0, 13.955626], [5.788496, 1.5195, 4.637602], [9.234463, 1.5195, 9.288768], [12.513654, 1.5195, 14.079815], [14.790872, 0.0, 1.754872], [3.440349, 0.0, 6.438718], [6.888888, 0.0, 11.127368], [7.180957, 1.5195, 1.842843], [10.753109, 1.5195, 6.446961], [14.15507, 1.5195, 11.075117], [3.445824, 0.0, 2.812715], [6.89795, 0.0, 7.509176], [10.275085, 0.0, 12.185206], [10.78548, 1.5195, 2.902119], [14.191213, 1.5195, 7.543343], [3.079504, 1.5195, 12.121493], [13.46403, 0.0, 15.15057], [16.805554, 0.0, 19.867456], [5.495991, 0.0, 24.612885], [6.349497, 1.5195, 14.943708], [9.90527, 1.5195, 19.70238], [13.284616, 1.5195, 24.520813], [8.720621, 0.0, 14.93374], [12.220572, 0.0, 19.609557], [15.63168, 0.0, 24.35515], [16.039053, 1.5195, 15.20888], [4.61596, 1.5195, 19.988865], [8.044745, 1.5195, 24.768971], [3.882728, 0.0, 15.274011], [7.136885, 0.0, 20.06427], [10.52879, 0.0, 24.763664], [11.015241, 1.5195, 15.277429], [14.497646, 1.5195, 20.012198], [17.921104, 1.5195, 24.774896], [5.604831, 0.0, 17.430781], [8.998883, 0.0, 22.132176], [12.193755, 0.0, 26.962008], [12.952484, 1.5195, 17.427992], [16.374865, 1.5195, 22.184248], [19.862869, 1.5195, 26.926759], [15.241647, 0.0, 17.8456], [18.65194, 0.0, 22.586889], [7.441587, 0.0, 27.254896], [8.096979, 1.5195, 17.432834], [11.519808, 1.5195, 22.207581], [14.787745, 1.5195, 27.002136], [10.642656, 0.0, 17.587823], [14.066957, 0.0, 22.32899], [17.393943, 0.0, 27.059069], [17.572596, 1.5195, 17.696147], [6.230499, 1.5195, 22.494066], [9.834616, 1.5195, 27.265184], [15.317425, 0.0, 13.991385], [3.935629, 0.0, 18.760833], [7.377809, 0.0, 23.521825], [8.051509, 1.5195, 14.004148], [11.581728, 1.5195, 18.651578], [14.988768, 1.5195, 23.417102], [8.761045, 0.0, 18.680434], [12.200139, 0.0, 23.435613], [15.527571, 0.0, 28.209544], [15.884047, 1.5195, 18.787186], [19.290783, 1.5195, 23.544868], [2.287997, 1.5195, -0.05857], [10.280955, 0.0, 15.812082], [13.756535, 0.0, 20.528929], [17.159697, 0.0, 25.254344], [17.724507, 1.5195, 15.838925], [6.280941, 1.5195, 20.654841], [9.73147, 1.5195, 25.422212], [13.713368, 0.0, 16.950525], [17.115977, 0.0, 21.667518], [5.864896, 0.0, 26.391441], [6.410652, 1.5195, 16.7855], [9.854828, 1.5195, 21.541606], [13.094645, 1.5195, 26.384461]]}}, "run_times": ["r²SCAN relaxation of a strained layer in the DFT code (20 atoms): 22 s on 16 vCPUs (AMD EPYC).", "r²SCAN bands and permittivity of a strained layer in the DFT code (20 atoms): 38 s on 16 vCPUs (AMD EPYC).", "r²SCAN, HSE06, dielectric-dependent hybrid and spin–orbit levels of a strained layer in the DFT code (20 atoms): 33 s on 16 vCPUs (AMD EPYC).", "r²SCAN relaxation of a strained layer in the DFT code (20 atoms): 32 s on 16 vCPUs (AMD EPYC).", "r²SCAN bands and permittivity of a strained layer in the DFT code (20 atoms): 239 s on 16 vCPUs (AMD EPYC).", "r²SCAN, HSE06, dielectric-dependent hybrid and spin–orbit levels of a strained layer in the DFT code (20 atoms): 39 s on 16 vCPUs (AMD EPYC).", "r²SCAN relaxation of the superlattice (120 atoms): 98 s on 16 vCPUs (AMD EPYC)."]}